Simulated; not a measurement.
{"formula": "MgPd3P2", "space_group": "C2/m", "property": "plasma frequency and Fermi velocity", "method": {"name": "r²SCAN", "program": "The DFT code and BoltzTraP2 26.3.1", "known_error": "In our tests on 28 metals, its plasma frequencies missed the measured ones by 13% in the median and were mostly too high, most of all in the magnets Fe and FeSn, at 1.7 and 2.6 times the measured."}, "notes": ["BoltzTraP2 interpolated the bands from 1675 irreducible k-points. The sums over the Fermi surface are at 300 K, without spin–orbit coupling. The plasma frequency is Drude's, unscreened. All electrons are taken to have one mean free path λ, which isn't calculated. Correlations that make electrons heavier are left out."], "structure": {"cell": {"a": 16.537, "b": 3.702, "c": 9.793, "beta": 109.18}, "sites": [["Mg", "2a", 0, 0, 0], ["Mg", "4i", 0.1487, 0, 0.6882], ["Pd", "2d", 0, 0.5, 0.5], ["Pd", "4i", 0.0454, 0, 0.3117], ["Pd", "4i", 0.2327, 0, 0.3823], ["Pd", "4i", 0.3183, 0, 0.0499], ["Pd", "4i", 0.3798, 0, 0.8203], ["P", "4i", 0.1996, 0, 0.131], ["P", "4i", 0.367, 0, 0.5512], ["P", "4i", 0.4522, 0, 0.2283]], "relaxed_in": "r²SCAN", "starting_structure": "a calculated one from the Alexandria database"}, "values": {"plasma_frequency_eV": 2.64, "rms_fermi_velocity_1e5_m_per_s": 3.92, "resistivity_times_mean_free_path_1e-16_ohm_m2": 30.1, "lowest_plasma_frequency_eV": 2.05, "highest_plasma_frequency_eV": 3.35, "resistivity_times_mean_free_path_along_best_axis_1e-16_ohm_m2": 20.8, "resistivity_times_mean_free_path_along_worst_axis_1e-16_ohm_m2": 46.7}, "ground_state": {"method": "r²SCAN", "program": "dft", "energy_above_hull_meV_per_atom": 79, "magnetic_order": "none"}, "notes_on_the_results": {"notes": ["The plasma frequency is 3.35 eV along b, 2.33 at 3° from the normal to the ab plane and 2.05 at 3° from a, with a root mean square of 2.64. On their own k-mesh, these sums have 0.27 states per eV and atom at the Fermi level.", "The resistivity times λ is 20.8 × 10⁻¹⁶ Ω m² along b, 32.9 at 2° from the normal to the ab plane and 46.7 at 2° from a, with a harmonic mean of 30.1."]}, "run_times": {"this_property": ["r²SCAN single point with band energies, 8 runs (18 atoms, 180 k-points): from 19 s (bands at 88 k-points) to 84 s (bands at 837 k-points) on 16 vCPUs, summing to 7.9 min.", "BoltzTraP2, band interpolation and Boltzmann transport, 4 runs (18 atoms, 7 bands): from 3 s (234 irreducible k-points) to 11 s (1,675 irreducible k-points) on 4 vCPUs (Intel Xeon), summing to 22 s.", "Together these used 2.1 vCPU-hours."]}}